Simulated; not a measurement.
{"material": "amorphous Al₆₁P₂₅Si₁₄ oxide", "nominal_atomic_percent": {"Al": 21.63, "O": 64.54, "P": 8.87, "Si": 4.96}, "how_its_cells_were_made": "The learned potential PET-MAD-S 1.6 cooled 6 melts of about 101 atoms (starting temperature 3400 to 4200 K) at 74 to 92 K/ps, with its pressure corrected to DFT's, to 45% of their starting temperature, and then to 300 K in a few ps. VASP, in r²SCAN+rVV10 without spin, then relaxed each glass's atoms and volume at 0 K. Springs kept the hot anions from pairing. So fast a quench leaves more disorder than a real glass has, and the composition may really crystallise or unmix.", "cell": "Number 1 of 6. One cell's values scatter about the glass's.", "atoms_in_the_cell": {"Al": 21, "O": 64, "P": 9, "Si": 5}, "structure": {"method": "A learned potential's quench, last relaxed in r²SCAN+rVV10 by our DFT code.", "cubic_cell_side_angstrom": 10.734, "positions_angstrom": {"Al": [[1.53, 2.91, 4.31], [0.95, 5.58, 7.82], [0.04, 5.16, 4.83], [5.5, 3.77, 7.52], [9.69, 0.22, 9.55], [6.63, 6.37, 8.72], [3.29, 7.78, 10.72], [7.45, 3.54, 9.8], [8.22, 6.55, 3.89], [1.47, 1.62, 0.01], [10.15, 9.47, 6.14], [4.38, 1.03, 9.38], [5.15, 6.17, 4.0], [10.41, 3.11, 8.76], [5.28, 2.48, 1.19], [9.91, 5.7, 10.33], [7.54, 4.08, 4.83], [2.85, 2.92, 8.19], [6.97, 1.24, 3.53], [0.56, 8.24, 9.04], [0.66, 9.25, 0.93]], "O": [[1.82, 8.78, 7.94], [10.54, 9.54, 9.98], [4.45, 0.94, 0.56], [8.63, 10.21, 5.66], [3.91, 5.34, 4.85], [10.64, 5.16, 1.04], [6.45, 10.66, 4.58], [1.23, 3.99, 8.55], [4.0, 8.84, 6.76], [0.62, 1.61, 5.03], [7.32, 7.07, 2.13], [7.61, 0.16, 2.33], [6.57, 7.09, 10.39], [6.09, 0.33, 9.21], [3.93, 9.04, 1.02], [2.78, 1.99, 9.7], [7.72, 2.21, 8.66], [1.15, 2.81, 1.17], [6.64, 3.88, 6.29], [9.2, 4.15, 9.63], [5.64, 6.84, 7.38], [0.25, 6.46, 9.15], [0.25, 8.97, 4.72], [10.23, 2.46, 7.12], [0.86, 6.6, 4.22], [10.33, 5.69, 6.64], [3.59, 0.11, 2.93], [1.08, 8.38, 2.45], [5.32, 1.87, 2.92], [7.8, 2.57, 4.05], [9.07, 5.01, 4.45], [6.74, 5.49, 4.05], [6.84, 0.83, 6.83], [4.21, 1.22, 5.18], [4.71, 2.4, 8.34], [4.21, 3.83, 1.08], [2.94, 2.47, 3.39], [1.89, 0.04, 0.85], [1.97, 1.84, 7.09], [2.31, 5.06, 2.05], [2.28, 6.25, 6.96], [9.87, 9.91, 1.74], [8.29, 6.48, 8.2], [0.03, 1.61, 9.65], [0.46, 3.94, 3.38], [8.43, 7.29, 5.57], [6.57, 9.14, 6.61], [8.98, 7.03, 0.21], [3.92, 8.03, 9.11], [10.07, 8.23, 7.42], [5.31, 7.71, 4.78], [3.55, 6.05, 0.13], [6.76, 2.89, 0.49], [0.2, 0.08, 6.97], [1.59, 8.13, 10.61], [4.59, 6.01, 2.34], [9.56, 7.53, 3.18], [6.32, 4.62, 8.94], [8.61, 0.6, 0.15], [3.52, 10.43, 8.64], [7.68, 9.09, 0.65], [1.6, 4.24, 5.52], [3.72, 4.17, 7.16], [8.44, 10.6, 8.39]], "P": [[7.15, 10.34, 5.87], [8.49, 10.32, 1.27], [7.23, 0.8, 8.36], [0.24, 7.88, 3.63], [3.31, 9.02, 8.13], [0.58, 1.5, 6.56], [7.61, 7.49, 0.72], [3.99, 1.4, 3.75], [3.7, 5.23, 1.41]], "Si": [[3.49, 10.52, 1.33], [0.9, 4.23, 1.83], [5.37, 8.01, 6.33], [9.17, 6.89, 6.93], [2.95, 5.11, 6.06]]}}, "density": {"method": "The volume that VASP's r²SCAN+rVV10 gave after the learned potential's quench.", "known_error": "It was 4% from the measured density (root mean square) in 45 oxide glasses and dense films.", "g_per_cm3": 2.7}, "thermal_conductivity": {"method": "Calculated by the harmonic theory of Allen and Feldman, in r²SCAN+rVV10 without spin, by our plane-wave PAW DFT code. That relaxed the cell's atoms again at its volume, to 0.003 eV/Å, and found its force constants by perturbation theory, at 500 eV and Γ. They were interpolated to 4×4×4 wavevectors, with the long-ranged forces of the Born charges. A mode's diffusivity sums its couplings to the others by the heat flux, and we gave that sum's delta function a Gaussian's standard deviation of 1.5 meV, which is four spacings of the lower half of the modes. The modes have Bose–Einstein statistics, and the structure is frozen at every temperature. Anharmonicity, the long free paths of sound waves, any electrons' heat and a film's interfaces are left out.", "known_error": "It usually reads low, and it failed its check on films. For about 55 bulk oxide glasses at room temperature, it gave a median 0.8 of the measured value, and 0.65 to 1.1 for eight in ten. About a quarter of those were measured as diffusivities, which we multiplied by our own heat capacities. For 19 oxide and nitride films the median was 0.8 too, but that range was 0.5 to 1.6, and it predicted the changes between one laboratory's films no better than assuming none. In–Zn and In–Ga–Zn oxides read 0.45 to 0.75, and no oxide of Hf or Zr could be checked. Other temperatures are nearly unchecked, and the cold values can be much lower still, as Si₃N₄'s was at 100 K.", "at_300_k_w_per_m_k": 0.95, "along_x_y_and_z_at_300_k_w_per_m_k": [0.965, 0.958, 0.926], "by_temperature_w_per_m_k": {"100 K": 0.433, "150 K": 0.626, "200 K": 0.768, "250 K": 0.872, "300 K": 0.95, "400 K": 1.05, "500 K": 1.11, "600 K": 1.15}}, "dielectric_response": {"method": "Perturbation theory in r²SCAN+rVV10 by our DFT code, on a shifted 2×2×2 mesh, with the ions' part from the harmonic modes at Γ. One soft mode can dominate that part in a cell.", "known_error": "These weren't themselves checked against measurements. In 356 oxide cells both constants were a median 2% above those of a method in VASP, whose static constant erred by about 25% against measured oxides. That one was 1.6 to 1.8 times too high for five of nine films with much La or Zr, and only 0.4 to 0.6 of the four highest measured constants, those of Nb₂O₅, SrTa₂O₆, LaLuO₃ and a bismuth borate.", "electronic_dielectric_constant": 2.45, "static_dielectric_constant": 5.4, "mean_born_charges_e": {"Al": 2.77, "O": -1.65, "P": 3.53, "Si": 3.14}}, "run_times": ["r²SCAN+rVV10 relaxation, perturbation theory with a field and Allen–Feldman sums in our DFT code (99 atoms): 365 s on 16 vCPUs (AMD EPYC)."]}